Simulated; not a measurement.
{"formula": "Sm(IO3)3", "space_group": "P2_1/c", "property": "point defect", "of": {"defect": "Co on Sm's site"}, "method": {"name": "r²SCAN supercell at one k-point, searched from several starting structures in PBEsol, corrected for its size, and set against HSE06's band edges", "program": "VASP 6.6.1, with our DFT code for the band edges and the permittivity, and pydefect 0.10.1 for the correction", "known_error": "Twenty-nine levels of Ti to Cu, nearly all in tetrahedral semiconductors, were 0.2 eV from measured ones on average, but both in gaps of over 3.5 eV were 0.8 too high; formation energies were 0.5 eV off for Schottky and Frenkel pairs, nearly all in halides, and a like calculation of neutral oxygen vacancies was 0.8 eV off."}, "notes": ["Charges from +4 to −4 were calculated, in a supercell of 104 atoms whose images lie 11.2 Å apart. There, at one mean-value k-point, away from Γ, VASP relaxed 54 defect structures with PBEsol, and then, with r²SCAN, the best at each charge that the defect held. A relaxation stops, often at its first step in the second functional, once it is predicted to gain under 4 meV more in the first or 8 meV in the second, and that gain is counted. One that runs out of steps may have up to 50 meV left. The size correction (after Kumagai and Oba) uses a static permittivity of 7.9 to 9.7 by axis.", "An electron that might trap itself beside it wasn't sought. Only the nearest neighbours are listed, so longer bonds may be left out.", "The remaining notes are on the crystal's structure and ground state.", "Sm is calculated as trivalent, with its 4f electrons held in the core, so their moment and levels are left out. Its PAW file is pslibrary's, regenerated with an added f projector that was set by agreement with VASP.", "Sm's empty 4f level may really lie below the conduction band, and narrow the gap.", "The gap in r²SCAN is usually too narrow, unless a real 4f level lies inside it.", "The ground state's values with spin–orbit coupling are our DFT code's without it, plus the changes that VASP finds in r²SCAN, since our DFT code can't add it with our PAW files that hold 4f electrons in the core."], "caution": "Some of these results are doubtful; see the notes after them.", "values": {"stable_charges": null, "transition_levels": null, "formation_energy_with_fermi_level_at_valence_band_top_eV": null, "formation_energy_with_fermi_level_in_mid_gap_eV": null}, "structure": {"cell": {"a": 7.205, "b": 8.596, "c": 13.499, "beta": 99.6}, "sites": [["Sm", "4e", 0.1736, 0.2433, 0.1444], ["I", "4e", 0.1692, 0.7061, 0.112], ["I", "4e", 0.2681, 0.0223, 0.8904], ["I", "4e", 0.3282, 0.544, 0.8578], ["O", "4e", 0.0224, 0.5232, 0.3873], ["O", "4e", 0.0283, 0.1691, 0.4864], ["O", "4e", 0.1478, 0.6919, 0.825], ["O", "4e", 0.1586, 0.5274, 0.1824], ["O", "4e", 0.233, 0.2086, 0.8256], ["O", "4e", 0.3207, 0.0792, 0.0205], ["O", "4e", 0.338, 0.0285, 0.2327], ["O", "4e", 0.3627, 0.6641, 0.0466], ["O", "4e", 0.4745, 0.1727, 0.6354]], "relaxed_in": "r²SCAN", "starting_structure": "a calculated one from the Materials Project"}, "ground_state": {"method": "r²SCAN", "program": "our DFT code", "energy_above_hull_meV_per_atom": 6, "magnetic_order_without_4f_moments": "none"}, "notes_on_the_results": {"notes": ["The band edges are HSE06's, by our DFT code, 5.0 eV apart. Aligned by the mean electrostatic potential, HSE06's valence-band top lies 0.60 eV below r²SCAN's, and its conduction-band bottom 0.37 eV above r²SCAN's, whose gap is 4.03 eV with the supercell's settings. These values leave out spin–orbit coupling, which narrows the ground state's gap by 0.04 eV. The 4f electrons of Sm are held in the core, so any band edge, level or trapping that they would bring is left out. Unless it is said below, a deep level stays put while those edges move, so its depth changes by that edge's shift.", "The defect's levels aren't settled, since at a charge of +3 and −3 a run didn't finish or didn't settle, and at a charge of 0 and −4 the whole cell rearranged. Started from the same rearrangement, the perfect supercell gains nothing that matters in PBEsol, so the rearrangement is the defect's own, and reaches too far for this cell.", "The study goes on without counting those runs of the defect, so none of the numbers below is settled. As the Fermi level rises through the gap, the defect's charge goes from +4 to +3, then +1, then 0, then −1, then −2, then −4. (+4/+3) lies 0.35 eV above the valence-band top and 4.64 eV below the conduction-band bottom. (+3/+1) lies 1.01 eV above the valence-band top and 3.98 eV below the conduction-band bottom. It takes more than one electron at once (negative U), and there the charge +2 lies 0.31 eV higher. (+1/0) lies 1.04 eV above the valence-band top and 3.95 eV below the conduction-band bottom. (0/−1) lies 1.61 eV above the valence-band top and 3.38 eV below the conduction-band bottom. (−1/−2) lies 4.36 eV above the valence-band top and 0.63 eV below the conduction-band bottom. (−2/−4) lies 4.78 eV above the valence-band top and 0.21 eV below the conduction-band bottom. It takes more than one electron at once (negative U), and there the charge −3 lies 0.76 eV higher.", "At a charge of 0, with two unpaired electrons and 88% of the atoms' spin on one Co, it has 5 O at 1.89 to 2.05 Å, where Sm had 8 O at 2.31 to 2.55 Å (of which 3 O are now 3.11 to 3.55 Å away), and lies 0.7 Å off the site, and 4 O atoms have moved 0.7 to 0.8 Å off their sites. At a charge of −1, with three unpaired electrons and 92% of the atoms' spin on one Co, it has 5 O at 2.00 to 2.07 Å, where Sm had 8 O at 2.31 to 2.55 Å (of which 3 O are now 3.12 to 3.53 Å away), and lies 0.8 Å off the site. At a charge of +1, with one unpaired electron and 75% of the atoms' spin on one Co, it has 6 O at 1.81 to 1.93 Å, where Sm had 8 O at 2.31 to 2.55 Å (of which 2 O are now 3.68 to 4.16 Å away), and lies 0.9 Å off the site, and 3 O atoms have moved 1.0 to 1.2 Å off their sites. At a charge of −2, with four unpaired electrons and 72% of the atoms' spin on one Co, it has 5 O at 1.99 to 2.08 Å, where Sm had 8 O at 2.31 to 2.55 Å (of which 3 O are now 3.23 to 3.77 Å away), and lies 1.0 Å off the site, and one O atom has moved 0.9 Å off its site. At a charge of +3, with one unpaired electron and 86% of the atoms' spin on two O, it has 6 O at 1.83 to 1.98 Å, where Sm had 8 O at 2.31 to 2.55 Å (of which 2 O are now 2.68 to 3.66 Å away), and lies 0.8 Å off the site, and 2 O atoms have moved 1.8 to 2.2 Å towards the defect's site, and two O have formed a bond of 1.30 Å.", "Formation energy, not settled: 2.27 eV with the Fermi level in mid-gap (−0.25 eV at the valence-band top and −1.28 eV at the conduction-band bottom), with chemical potentials, counted from the elements at 0 K, of −3.23 eV for Co and −9.99 eV for Sm, in equilibrium with I₂ gas at 1000 K and 1 bar, solid Sm₃IO₈ (structure by analogy) and solid Co₂O₃ (structure by analogy). By these energies the crystal can't form from I₂ and O₂ at 1000 K and 1 bar (−1.06 eV for I and −1.10 eV for O), so the growth that needs the least of those gases is taken, whether or not it is the best. Where the energy is below zero, the defect would form until it had moved the Fermi level. The competing phases have Sm only as trivalent, so a real phase with another valence could raise the defect's least cost.", "At a charge of 0 the defect can capture an electron from the conduction-band bottom, which frees 3.38 eV. Its luminescence isn't settled, since its levels aren't, so these numbers are only for information. The atoms then move, by 5.0 amu^½ Å in mass-weighted distance, and give 1.06 eV to phonons, so the emission peaks at 2.32 eV. Of that relaxation, 0.25 eV is the correction for the cell's size, mostly for the ions' polarisation beyond it. The motion and its forces are only those within the cell. By the forces that set off that motion, the phonons' mean energy is 60 meV, and so the Huang–Rhys factor is 18. That makes the band 0.59 eV wide at half its height in the cold, and 0.66 eV at 300 K. The two states' parabolas cross 1.3 eV up, which is the classical barrier to capture without light. Any error in HSE06's gap passes into these energies.", "At a charge of +4, +3, +2, 0, −2, −3 and −4 at least one starting structure didn't settle, or rearranged the whole cell, and is left out. Where Co has a partly filled d or f shell, its levels are less sure, since r²SCAN misplaces such a shell. The spin isn't settled, since with four unpaired electrons the charge of +4 lies only about 0.14 eV higher than with two; and with no unpaired electrons the charge of 0 lies only about 0.01 eV higher than with two. That near the conduction-band bottom, and at so high a charge, (−2/−4) may not lie in the gap at all, given the error of the correction for the cell's size.", "These further numbers aren't settled. Another state at a charge of −4 isn't counted, since the whole cell rearranged. If it is counted, then by r²SCAN's own states, at +4, +3, +2, +1, 0, −1, −2, −3 and −4, (−2/−4) lies 0.40 eV below the conduction-band bottom.", "The remaining notes are on the crystal's structure and ground state.", "The crystal lies 6 meV per atom above another structure of this formula, one built by analogy with a form of PrI₃O₉, in space group P2_1/c too but with its atoms arranged differently."]}, "run_times": {"this_property": ["Our DFT code, r²SCAN single point (52 atoms, 18 k-points): 10 s on 16 vCPUs (AMD EPYC).", "Our DFT code, HSE06 single point with band energies (52 atoms, 8 k-points, bands at 1 k-point): 6.9 min on 32 vCPUs (Intel Xeon).", "Our DFT code, r²SCAN single point with band energies (52 atoms, 24 k-points, bands at 4 k-points): 12 s on 16 vCPUs (AMD EPYC).", "Our DFT code, r²SCAN DFPT Γ-point phonons, permittivity and Born charges with their ground state (52 atoms, 18 k-points): 83 min on 16 vCPUs (AMD EPYC).", "pydefect, finite-size charge corrections, 60 runs: 1 to 4 s each on 4 vCPUs, summing to 2.1 min.", "Its runs, timed or not, include those on the perfect crystal, and any on an element, but not those behind its hull of competing phases."]}}